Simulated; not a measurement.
{"formula": "Au6InO8Cl", "space_group": "Fm-3m", "property": "relaxed structure and formation energy", "method": {"name": "r²SCAN", "program": "our DFT code", "known_error": "On oxides and halides in our tests, it missed measured formation enthalpies by 0.07 eV per atom and volumes by 1% on average. Its competing phases and elements may have used any of our builds. Put on one zero, their energies agreed within 0.13 meV per atom in nine of ten, but about one magnetic run in fifty ended in another state."}, "notes": ["A learned potential took the relaxation's first steps, and DFT finished it. No distortion of lower symmetry was looked for, except any that an order of spins or orbitals brings, so the crystal may be unstable against one.", "The values with spin–orbit coupling rest on a further run, with no atom moved. All the others leave it out. In our tests on six compounds, our DFT code and VASP differed by 0.01 eV per atom on average in the coupling's effect on the formation energy.", "The hull is built from a list of measured and predicted phases of these elements, in the same method. Most of those were relaxed by a learned potential and then loosely by DFT, which in a few left the potential's cell as it was.", "In our tests the cohesive energies of 22 transition metals missed by 0.4 eV per atom on average, and a compound carries its elements' errors in proportion.", "The states at the Fermi level are averaged over about 0.1 eV.", "Our list of phases has no other structure of this formula, so none was compared."], "structure": {"cell": {"a": 9.898}, "sites": [["Au", "24d", 0, 0.25, 0.25], ["In", "4a", 0, 0, 0], ["O", "32f", 0.137, 0.137, 0.137], ["Cl", "4b", 0.5, 0.5, 0.5]], "relaxed_in": "r²SCAN", "before_relaxation": {"source": "a calculated one, made by putting other elements into a structure from the Materials Project or the Crystallography Open Database and relaxing it with the learned potential PET-OMat", "space_group": "Fm-3m", "cell": {"a": 10.016}, "sites": [["Au", "24d", 0, 0.25, 0.25], ["In", "4a", 0, 0, 0], ["O", "32f", 0.1375, 0.1375, 0.1375], ["Cl", "4b", 0.5, 0.5, 0.5]]}}, "values": {"formation_energy_eV_per_atom": -0.355, "energy_above_hull_meV_per_atom": 91, "cohesive_energy_eV_per_atom": 3.29, "band_gap_eV": 0.0, "states_at_fermi_level_per_eV_per_atom": 0.43, "unenhanced_sommerfeld_coefficient_mJ_per_K2_per_mol_of_atoms": 1.02, "density_g_per_cm3": 10.0, "volume_Å3_per_atom": 15.15, "magnetic_order": "none", "formation_energy_with_spin_orbit_eV_per_atom": -0.373, "band_gap_with_spin_orbit_eV": 0.0, "states_at_fermi_level_with_spin_orbit_per_eV_per_atom": 0.27, "dimensions_of_bonding": 3, "is_polar": false, "nearest_neighbours_Å": {"Au–O": 2.08, "In–O": 2.35, "Au–Cl": 3.5}, "neighbours": {"Au": "4 O at 2.08 Å, 8 Au at 3.50 Å, 2 In at 3.50 Å and 2 Cl at 3.50 Å", "In": "8 O at 2.35 Å [InO₈ cube]", "O": "3 Au at 2.08 Å and 1 In at 2.35 Å", "Cl": "12 Au at 3.50 Å"}, "lowest_mixture_of_other_formulas": [{"formula": "Au3InO6", "space_group": "C2/m", "share_of_atoms": 0.625, "formation_energy_eV_per_atom": -0.602, "structure_is_from": "our own calculations"}, {"formula": "AuOCl", "space_group": "R-3", "share_of_atoms": 0.188, "formation_energy_eV_per_atom": -0.294, "structure_is_from": "the Materials Project"}, {"formula": "Au2O3", "space_group": "Fdd2", "share_of_atoms": 0.104, "formation_energy_eV_per_atom": -0.144, "structure_is_from": "the Materials Project"}, {"formula": "Au", "share_of_atoms": 0.083}], "energy_above_that_mixture_meV_per_atom": 91}, "notes_on_the_results": {"notes": ["Through its 4 O and 2 Cl, Au shares edges with 8 Au and 2 In, and corners with 14 Au (Au–Cl–Au 90 to 180°). Through its 8 O, In shares edges with 12 Au.", "The formation energy is relative to fcc Au, tetragonal In, O₂ molecules and Cl₂ molecules.", "No lower state came from starting with parallel or opposed spins. The relaxation ended with a net 0.47 μB in its cell of 16 atoms, which counts as only a trace, so the final run had no spin."]}, "run_times": {"relaxation_and_ground_state": ["The learned potential PET-MAD, first guess at the structure, which DFT may not use (16 atoms): 13 s on 4 vCPUs (Intel Xeon).", "Our DFT code, r²SCAN single point, 10 runs (16 atoms): from 5 s (108 k-points, light settings) to 19 s (5×5×5 k-mesh, spin-polarised, light settings) on 4 vCPUs, summing to 2.2 min.", "Our DFT code, r²SCAN single point, 6 runs (32 atoms, 54 k-points, spin-polarised, light settings): 18 to 48 s each on 16 vCPUs (Intel Xeon), summing to 2.6 min.", "Our DFT code, r²SCAN relaxation, 3 runs (16 atoms): from 5 s (7×7×7 k-mesh, 2 steps) to 22 s (6×6×6 k-mesh, spin-polarised, 5 steps) on 16 vCPUs (Intel Xeon), summing to 41 s.", "Our DFT code, r²SCAN single point with band energies (16 atoms, 6×6×6 k-mesh, bands at 45 k-points): 7 s on 16 vCPUs (AMD EPYC).", "Our DFT code, r²SCAN single point with density of states (16 atoms, 5×5×5 k-mesh, 10×10×10 k-mesh for the density of states): 7 s on 16 vCPUs (Intel Xeon).", "Our DFT code, r²SCAN+SOC single point with density of states (16 atoms, 5×5×5 k-mesh, 10×10×10 k-mesh for the density of states): 79 s on 16 vCPUs (Intel Xeon).", "Together these used 87 vCPU-minutes."]}}